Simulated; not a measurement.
{"formula": "Tl2CeGeS4", "space_group": "P2/m", "property": "refractive index and optical absorption", "method": {"name": "r²SCAN+rVV10 by independent particles, moved to HSE06's gap, without excitons, local fields, phonons or spin–orbit coupling", "program": "dft", "known_error": "In our tests on 54 crystals with direct gaps over 1.2 eV, it missed the refractive index measured below the gap by 3% on average, while Abbe numbers were about a quarter too high, and absorption near the edge was often only half the measured."}, "notes": ["The onsets share the error of HSE06's gap. In our three tests on gaps that end in an empty f level, HSE06 without spin–orbit coupling lay 0 to 1.1 eV above the measured optical gap.", "Coordinates of k are in the reciprocal axes of the conventional cell.", "The remaining notes are on the crystal's structure and ground state.", "r²SCAN leaves the 4f electron of trivalent Ce at the Fermi level, which can make an insulator a metal. A partly filled 4f shell has several states in r²SCAN, and a calculation can end in one that is up to 0.1 eV per atom above the lowest.", "The ground state's two gaps alone don't show whether spin–orbit coupling has inverted the bands.", "With spin–orbit coupling a gap in r²SCAN+rVV10 is usually too narrow, unless the bands are inverted, so it needn't be nearer the real one than the gap without."], "caution": "Some of these results are doubtful; see the notes after them.", "values": {"refractive_index_at_long_wavelengths": 3.21, "electronic_permittivity": 10.3, "refractive_index_at_589_nm": 3.39, "refractive_index_at_589_nm_by_polarisation": {"at 45° from a": 3.3, "along b": 3.37, "at 28° from c": 3.5}, "birefringence_at_long_wavelengths": 0.166, "birefringence_at_589_nm": 0.195, "abbe_number": null, "onset_of_direct_absorption_at_1_per_μm_eV": 1.19, "onset_above_band_gap_eV": 0.26, "onset_of_direct_absorption_at_10_per_μm_eV": 1.75, "direct_absorption_at_589_nm_per_μm": 6.1, "efficiency_of_an_ideal_solar_cell_0.5_μm_thick_by_direct_absorption_percent": 24.4}, "structure": {"cell": {"a": 6.922, "b": 4.029, "c": 7.616, "beta": 107.27}, "sites": [["Tl", "1a", 0, 0, 0], ["Tl", "1e", 0.5, 0.5, 0], ["Ce", "1f", 0, 0.5, 0.5], ["Ge", "1g", 0.5, 0, 0.5], ["S", "2m", 0.2362, 0, 0.6991], ["S", "2n", 0.2653, 0.5, 0.3046]], "relaxed_in": "r²SCAN+rVV10", "starting_structure": "a calculated one from the Alexandria database"}, "ground_state": {"method": "r²SCAN+rVV10", "program": "dft", "energy_above_hull_meV_per_atom": 107, "magnetic_order": "none"}, "notes_on_the_results": {"notes": ["Every transition is moved up by 0.61 eV, which makes the least direct gap 0.97 eV, as in HSE06. The band gap in HSE06 is 0.93 eV, and without phonons nothing is absorbed between the two.", "The transition across r²SCAN+rVV10's least direct gap, at the zone-boundary point k = (0, 0.5, 0), is forbidden or nearly so: its Kane energy 2|p|²/m is under 0.01 eV. The first transition at that point whose mean Kane energy is 1 eV or more lies 1.63 eV higher.", "Some polarisation reaches 1 per μm at 1.14 eV, and at 1.31 eV all of them do, a spread of 0.17 eV. The first polarisation lies along b and the last at 13° from a, 90° apart.", "Up to 8 eV, the mean ε₂, smoothed by 0.1 eV, has peaks of 3.7 at 1.8 eV and 15 at 4.3 eV.", "Light of 589 nm lies above the direct gap, so the index there is the real part of a complex one, which we haven't tested and which can change fast with the wavelength. The mean index rises by 0.6137 from 656 to 486 nm, for an Abbe number of 3.9, which doesn't count, since the crystal absorbs at or near those wavelengths.", "Sunlight (AM1.5G) offers 51.8 mA/cm² above the band gap of 0.93 eV, of which a film 500 nm thick on a mirror, with no reflection at its front, absorbs 41.7. With only the radiative loss of a perfect absorber with that gap, a film's efficiency would be 24.4%. That is as uncertain as the absorption near the edge.", "The shift exceeds the gap that it corrects, so the strength of the absorption near the edge is uncertain. If p, d or f levels of Tl form a band edge, spin–orbit coupling mixes them, which can brighten a weak or forbidden transition, though not one that parity forbids, and can shrink the spread between polarisations. r²SCAN+rVV10 misplaces the f levels of Ce, so the transitions from or to them are unreliable.", "Spin–orbit coupling, which is left out, narrows the least direct gap by 0.12 eV, and may move the onsets by as much.", "The remaining notes are on the crystal's structure and ground state.", "In r²SCAN+rVV10, a gap as narrow as this crystal's is often half the real one, or less.", "Its Ce comes out tetravalent, with no moment, which is doubtful in a compound without N, O, F or Cl: in our tests Ce was trivalent in all 30 such compounds that had a gap and a measured structure, though most of their formulas ask for that. So the real crystal, if it exists, may have moments on Ce, and then a narrower gap or none, whatever the method's usual error."]}, "run_times": {"this_property": ["HSE06 single point with band energies (8 atoms, 80 k-points, bands at 6 k-points): 3.1 min on 16 vCPUs (Intel Xeon).", "HSE06 single point (8 atoms, 80 k-points): 98 s on 16 vCPUs (Intel Xeon).", "r²SCAN+rVV10 single point with independent-particle optics (8 atoms, 168 k-points, 84-point k-mesh for the optics, 88 bands, k·p interpolation between the k-points): 76 s on 4 vCPUs (Intel Xeon).", "r²SCAN+rVV10 single point with independent-particle optics (8 atoms, 168 k-points, 1 k-point for the optics, 23 empty bands): 65 s on 4 vCPUs (Intel Xeon).", "Together these used 85 vCPU-minutes."]}}